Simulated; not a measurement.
{"formula": "Sc5GeBi4", "space_group": "I4/m", "property": "relaxed structure and formation energy", "method": {"name": "r²SCAN+rVV10", "program": "dft"}, "notes": ["A learned potential took the relaxation's first steps, and DFT finished it. No distortion of lower symmetry was looked for, except any that an order of spins or orbitals brings, so the crystal may be unstable against one.", "The values with spin–orbit coupling rest on a further run, with no atom moved. All the others leave it out.", "The hull is built from a list of measured and predicted phases of these elements, in the same method. Most of those were relaxed by a learned potential and then loosely by DFT, which in a few left the potential's cell as it was.", "In our tests the cohesive energies of 22 transition metals missed by 0.4 eV per atom on average, and a compound carries its elements' errors in proportion.", "Without spin–orbit coupling, which lowers free atoms of Tl, Pb, Bi and Po, the cohesive energy is too high.", "The states at the Fermi level are averaged over about 0.1 eV.", "A label such as Sc1 counts that element's sites, in the structure's order.", "Our list of phases has no other structure of this formula, so none was compared."], "values": {"formation_energy_eV_per_atom": -0.815, "energy_above_hull_meV_per_atom": 60, "cohesive_energy_eV_per_atom": 4.35, "band_gap_eV": 0.0, "states_at_fermi_level_per_eV_per_atom": 0.22, "unenhanced_sommerfeld_coefficient_mJ_per_K2_per_mol_of_atoms": 0.53, "density_g_per_cm3": 7.36, "volume_Å3_per_atom": 25.56, "magnetic_order": "none", "formation_energy_with_spin_orbit_eV_per_atom": -0.814, "band_gap_with_spin_orbit_eV": 0.0, "states_at_fermi_level_with_spin_orbit_per_eV_per_atom": 0.23, "dimensions_of_bonding": 3, "is_polar": false, "nearest_neighbours_Å": {"Sc–Ge": 2.75, "Sc–Bi": 2.96}, "neighbours": {"Sc1": "2 Ge at 2.95 Å and 4 Bi at 2.96 Å", "Sc2": "1 Ge at 2.75 Å and 5 Bi at 2.96 to 3.06 Å", "Ge": "6 Sc (4 at 2.75 and 2 at 2.95 Å) [octahedron]", "Bi": "6 Sc at 2.96 to 3.06 Å [octahedron, angles 81 to 96°]"}, "shortest_distances_of_other_pairs_Å": {"Sc–Sc": 3.89}, "lowest_mixture_of_other_formulas": [{"formula": "ScBi", "space_group": "P6_3/mmc", "share_of_atoms": 0.8, "formation_energy_eV_per_atom": -0.864, "structure_is_from": "our own calculations"}, {"formula": "ScGe", "space_group": "Cmcm", "share_of_atoms": 0.2, "formation_energy_eV_per_atom": -0.922, "structure_is_from": "the Materials Project"}], "energy_above_that_mixture_meV_per_atom": 60}, "structure": {"cell": {"a": 9.307, "c": 5.902}, "sites": [["Sc", "2a", 0, 0, 0], ["Sc", "8h", 0.2207, 0.4027, 0], ["Ge", "2b", 0, 0, 0.5], ["Bi", "8h", 0.0925, 0.6958, 0]], "relaxed_in": "r²SCAN+rVV10", "before_relaxation": {"source": "a calculated one from the Alexandria database", "space_group": "I4/m", "cell": {"a": 9.382, "c": 5.945}, "sites": [["Sc", "2a", 0, 0, 0], ["Sc", "8h", 0.2227, 0.4017, 0], ["Ge", "2b", 0, 0, 0.5], ["Bi", "8h", 0.0912, 0.6944, 0]]}}, "notes_on_the_results": {"notes": ["The formation energy is relative to hcp Sc (ferromagnetic in r²SCAN+rVV10, unlike the real metal; the moments lower that metal by about 40 meV per Sc atom), diamond Ge and rhombohedral Bi.", "No lower state came from starting with parallel spins."], "on_the_method": {"known_error": "On compounds with a large volume per atom in our tests, it missed measured formation enthalpies by 0.06 eV per atom and volumes by 1.7% on average. Its competing phases and elements may have used any of our builds. Put on one zero, their energies agreed within 0.13 meV per atom in nine of ten, but about one magnetic run in fifty ended in another state."}}, "run_times": {"relaxation_and_ground_state": ["The learned potential PET-MAD, first guess at the structure, which DFT may not use (10 atoms): 18 s on 4 vCPUs (AMD EPYC).", "r²SCAN+rVV10 single point, 2 runs (10 atoms): 13 s (32 k-points, spin-polarised) and 13 s (160 k-points, light settings) on 4 vCPUs (AMD EPYC).", "r²SCAN+rVV10 single point, 3 runs (10 atoms): from 7 s to 7 s (both of those: 160 k-points, spin-polarised, light settings) on 16 vCPUs (AMD EPYC), summing to 21 s.", "r²SCAN+rVV10 relaxation (10 atoms, 160 k-points, 4 steps): 10 s on 16 vCPUs (AMD EPYC).", "r²SCAN+rVV10 single point with band energies (10 atoms, 180 k-points, bands at 125 k-points): 12 s on 16 vCPUs (AMD EPYC).", "r²SCAN+rVV10 single point with density of states (10 atoms, 5×5×5 k-mesh, 10×10×10 k-mesh for the density of states): 10 s on 16 vCPUs (AMD EPYC).", "r²SCAN+rVV10+SOC single point with density of states (10 atoms, 5×5×5 k-mesh, 10×10×10 k-mesh for the density of states): 31 s on 16 vCPUs (AMD EPYC).", "Together these used 25 vCPU-minutes."]}}